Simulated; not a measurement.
{"formula": "Sr3Cu2Fe2O5S2", "space_group": "I4/mmm", "property": "Bader charges", "method": {"name": "r²SCAN, with Bader's analysis of the density", "program": "our DFT code", "known_error": "In our tests on over 100 crystals, our DFT code's and VASP's mean charges of an element differed by 0.01 e in the median, and by about 0.3 e at most, in perchlorates, where our DFT code's match a calculation with all the electrons."}, "notes": ["Sites are numbered by element in the order of the structure's list, and are given only where an element's atoms differ by 0.05 e or more.", "A Bader charge is not an oxidation state: in a salt it's usually smaller, and in an alloy it also counts how the atoms share the space.", "Our own script averages the atoms' charges, and gives any maximum of the density on a bond between two like atoms of a non-metal or metalloid to those atoms.", "The remaining notes are on the crystal's structure and ground state.", "r²SCAN can choose the wrong magnetic order, or give one to a crystal that really has none."], "caution": "The crystal's structure or ground state is in some doubt; see the notes after the results.", "values": {"mean_charges_e": {"Sr": 1.58, "Cu": 0.43, "Fe": 1.73, "O": -1.34, "S": -1.18}, "charges_of_unlike_sites_e": {"Sr1": 1.63, "Sr2": 1.55}, "mean_basin_volumes_Å3": {"Sr": 16.3, "Cu": 12.6, "Fe": 8.3, "O": 13.0, "S": 23.1}}, "structure": {"cell": {"a": 3.901, "c": 26.473}, "sites": [["Sr", "2a", 0, 0, 0], ["Sr", "4e", 0, 0, 0.1415], ["Cu", "4d", 0, 0.5, 0.25], ["Fe", "4e", 0, 0, 0.4291], ["O", "2b", 0, 0, 0.5], ["O", "8g", 0, 0.5, 0.0811], ["S", "4e", 0, 0, 0.3028]], "relaxed_in": "r²SCAN", "starting_structure": "a calculated one from the Materials Project"}, "ground_state": {"method": "r²SCAN", "program": "our DFT code", "energy_above_hull_meV_per_atom": 0, "magnetic_order": "antiferromagnetic"}, "notes_on_the_results": {"notes": ["The remaining notes are on the crystal's structure and ground state.", "Without a U, the gap in r²SCAN of a compound with moments on an open d shell can be several times too narrow."]}, "run_times": {"this_property": ["Our DFT code, r²SCAN single point with Bader charges (28 atoms, 100 k-points, spin-polarised): 46 s on 16 vCPUs (Intel Xeon)."]}}